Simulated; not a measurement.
{"formula": "BaAu2SnSe3S", "space_group": "P1", "property": "lattice thermal conductivity", "of": {"temperature_K": 600}, "method": {"name": "the phonons' Boltzmann equation with three-phonon, four-phonon and isotope scattering, and wave-like tunnelling between branches, on forces from r²SCAN+rVV10", "program": "The DFT code, phono3py 4.13 and FourPhonon 1.3, with our own scripts for the force constants", "known_error": "In our tests near 300 K, some in PBEsol, crystals that were too anharmonic for this method or had imaginary modes came out at 0.3 to 4 times the measured value."}, "notes": ["Se and S are ordered here on sites with like surroundings, over which a real sample may mix them at random. The conductivity is the ordered model's. Scattering by disorder is left out, so the disordered alloy's may be several times lower, above all where it mixes unlike masses.", "An element's sites are numbered in the order in which the structure lists them.", "Wavevectors q are in the reciprocal axes of the conventional cell.", "The values leave out spin–orbit coupling."], "caution": "Some of these results are doubtful; see the notes after them.", "values": {"conductivity_W_per_m_K": null}, "structure": {"cell": {"a": 6.632, "b": 6.685, "c": 6.706, "alpha": 103.27, "beta": 119.15, "gamma": 106.07}, "sites": [["Ba", "1a", 0, 0, 0], ["Au", "1a", 0.4979, 0.6773, 0.1761], ["Au", "1a", 0.5022, 0.3133, 0.837], ["Sn", "1a", 0.9932, 0.4906, 0.4942], ["Se", "1a", 0.0248, 0.4917, 0.8902], ["Se", "1a", 0.3996, 0.4912, 0.5414], ["Se", "1a", 0.9714, 0.8594, 0.4651], ["S", "1a", 0.6154, 0.1457, 0.1185]], "relaxed_in": "r²SCAN+rVV10", "starting_structure": "a calculated one from the Open Quantum Materials Database"}, "ground_state": {"method": "r²SCAN+rVV10", "program": "dft", "energy_above_hull_meV_per_atom": 27, "magnetic_order": "none"}, "notes_on_the_results": {"notes": ["The conductivity isn't settled, since in displacements as large as thermal motion's at 600 K the cubic forces are 31.4% of the harmonic ones, and we trust force constants of the lattice at rest only up to 30%. The fitted force constants give no imaginary phonon.", "Its phonons' widths are on average 9.9% of their frequencies, where we trust this perturbation theory only up to 8%. Without four-phonon scattering, whose calculated rates are unsure once they are so high, the mean width would be 5.7%. The solution itself came to 0.44 W/(m K), as a mean over directions. That and the figures below may be far off, and count as no values. In our tests, crystals that were too anharmonic mostly came out at 0.4 to 0.9 times their measured conductivities, but CuI at 4 times. The force constants were fitted to the forces in 296 randomly displaced supercells, with Born charges found by perturbation theory with r²SCAN.", "By direction, the solution came to 0.40 W/(m K) along a, 0.42 along b and 0.43 along c, and its principal values are 0.29, 0.42 and 0.61. The lowest lies 47° from the normal to a and c.", "The heat capacity is 1.46 MJ/(m³ K). In displacements as large as classical thermal motion's, the cubic forces are 31% of the harmonic ones. The strongest bonds set that figure, which says little of a loosely held atom. Over all the modes, most of which carry little heat, the phonons' widths are on average 9.9% of their frequencies, and would be 5.7% without four-phonon scattering. Four-phonon collisions make 25% of the scattering of those that carry the heat.", "Half of the heat is carried by phonons below 24 cm⁻¹, and nine tenths below 66, in a spectrum that reaches 331 and whose widest gap runs from 242 to 306. Half is carried by free paths of over 5.9 nm, in modes that hold 1.2% of the heat capacity. Half is carried by phonons that are faster than 1.2 km/s, and half by those that live longer than 4.9 ps. These medians follow whichever modes still carry the heat, so more scattering can raise them. Those figures are of the mean over directions. In the worst one, half of the heat is carried by modes that hold 0.46% of the heat capacity, and the carriers' velocities have a median component that way of 0.81 km/s, and their lifetimes a median of 5.2 ps. In the best, those are 0.74%, 1.0 km/s and 4.6 ps.", "By frequency, in steps of 10 cm⁻¹ from zero, the shares of the heat are 13, 29, 24, 12, 6, 5, 3, 3 and 2%, with 4% above 90. By branch, counted from the lowest at each wavevector, the first 6 carry 23, 29, 23, 4, 3 and 2%, and the other 18 together 16%.", "These are the 8 modes with the largest shares of the heat on this mesh of 1,331 wavevectors, each with its number of equivalent wavevectors, its frequency, speed and lifetime, and their joint share: branch 3 at q = (1/11, −1/11, 0), ×2, 17 cm⁻¹, 2.8 km/s, 15 ps, 1.9%; branch 3 at q = (0, 0, 1/11), ×2, 16 cm⁻¹, 2.9 km/s, 15 ps, 1.9%; branch 3 at q = (1/11, 0, −1/11), ×2, 12 cm⁻¹, 2.2 km/s, 22 ps, 1.6%; branch 3 at q = (0, 1/11, 0), ×2, 13 cm⁻¹, 2.3 km/s, 20 ps, 1.6%; branch 2 at q = (0, 0, 1/11), ×2, 9 cm⁻¹, 1.5 km/s, 41 ps, 1.5%; branch 1 at q = (0, 1/11, −1/11), ×2, 7 cm⁻¹, 1.4 km/s, 49 ps, 1.5%; branch 2 at q = (1/11, −1/11, 0), ×2, 9 cm⁻¹, 1.6 km/s, 32 ps, 1.2%; branch 3 at q = (0, 1/11, −1/11), ×2, 18 cm⁻¹, 2.9 km/s, 9.1 ps, 1.2%. The modes nearest Γ also stand for the longer waves that the mesh misses, so their shares, and those of the lowest frequencies, depend on the mesh. The four-phonon rates are sampled at random, so the lifetime and share of a mode that is scattered mostly that way can be far off.", "It would be 27% higher without four-phonon scattering, the same with one isotope of each element, and the same by relaxation times. Tunnelling between modes gives 27% of it, or 0.12 W/(m K), which is left out of the shares of the heat above. Our own correction for the longest sound waves, which phono3py's mesh samples poorly, gives 8% of the conductivity. In grains of 100 nm, whose walls scatter every phonon, it is 0.40 W/(m K), or 91% as much. That includes 0.12 W/(m K) of tunnelling, which was calculated again with the walls' scattering added to the modes' widths. Of the heat in those grains, tunnelling aside, half is carried below 25 cm⁻¹ and nine tenths below 69, and the lowest three branches carry 72%. With tunnelling, the conductivity within such a grain is 0.36 W/(m K) along a, 0.38 along b and 0.39 along c. Tunnelling isn't calculated again for the mean values without four-phonon scattering and with one isotope of each element, but is held at 0.12 W/(m K).", "By the fitted force constants, the lowest optical mode at Γ is 31 cm⁻¹, with 61% of its kinetic energy on Ba, 20% on Se and 15% on Au (13% on Au1); and the lowest mode of the waves that double the cell, at q = (1/2, 0, 0), is 15 cm⁻¹, with 40% of its kinetic energy on Se (17% on Se3 and 15% on Se1), 31% on Au (22% on Au1), 15% on Sn and 11% on Ba. Under 40 cm⁻¹ the fit can be off by tens of cm⁻¹, and can hide a weak instability. A mode can be low because its atoms are heavy, so these shares needn't show which atom is held most loosely.", "At 600 K its phonons are strongly damped. Heat then also shifts their frequencies, which is left out, and can change the value by a third or more.", "A separate calculation of its harmonic spectrum, by frozen waves, found no imaginary mode at its own wavevectors.", "The remaining notes are on the crystal's structure and ground state.", "At its size, the gap in r²SCAN+rVV10 is typically 20 to 40% too narrow, by our tests, and can be under half the real one."]}, "run_times": {"this_property": ["Drawing of randomly displaced supercells: 2 s on 4 vCPUs (AMD EPYC).", "r²SCAN+rVV10 single point, 252 runs: from 6 s (24 atoms, 12 k-points) to 45 s (24 atoms, 36 k-points) on 16 vCPUs, summing to 55 min.", "r²SCAN+rVV10 single point, 48 runs: from 20 s (24 atoms, 9 k-points) to 31 s (32 atoms, 6 k-points) on 4 vCPUs (AMD EPYC), summing to 20 min.", "r²SCAN DFPT permittivity and Born charges with their ground state (8 atoms, 5×5×5 k-mesh, further k-points of its own for the field's response): 68 s on 16 vCPUs (AMD EPYC).", "phono3py and FourPhonon, phonon Boltzmann transport with three-phonon scattering and randomly sampled four-phonon processes, after a fit of force constants to given forces (8 atoms, 1,331 three-phonon q-points): 12 min on 16 vCPUs (AMD EPYC).", "Together these used 19 vCPU-hours."]}}